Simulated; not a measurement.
{"material": "amorphous SiO₂/largely crystalline HfO₂ with an oxide layer of 50% Nb and 50% P", "family": "dipole layers between amorphous silica and largely crystalline hafnia", "design": {"dopant": "P", "codopant": "Nb", "share": 50}, "added_cations_1e14_per_cm2": {"Nb": 3.63, "P": 3.63}, "method": "Learned potentials made this structure. NEP89 quenched the two films, and PET-MAD relaxed them, and then, with every mass set to 25 u, melted the middle of the stack at 5000 K, held it at 3200 K for 4.5 ps, cooled it to 1400 K in 9 ps and then to 100 K, and relaxed it. r²SCAN at 500 eV (PAW, Γ point, dipole correction) then relaxed it for up to 12 steps, towards 0.12 eV/Å. Atoms tagged 0 stayed where the potentials put them, and those tagged 2 moved as one body. The undoped stacks' and crystalline oxides' values were calculated beforehand in the DFT code, with the same PAW files. A threshold shift is the vacuum step of a blank, which is the same stack with a layer of HfO₂, less this stack's. In trials with P alone, no chain of bonds joined the silica to the hafnia in 3 of 16 cells. The shift of such a cell is that of two separate faces with the oxide between them, and not of a bonded gate stack.", "check_against_measurements": "This method missed its check: for six elements, differences between mean shifts were 0.32 V off, where 0.25 was allowed and predicting no change gives 0.44. That supports a large change's direction, and not its size. The other quantities are unchecked. No measured shift was compared for Nb. No measured shift was compared for P.", "limits": "There is no silicon channel, gate metal or fixed charge, and the layer was put at the interface by hand. The potentials have no explicit long-range electrostatics. PET-MAD's energies favour large dipoles more than r²SCAN's do, so it probably exaggerates differences between layers. The slab's free faces can set its gap. The melt's height is fixed by an assumed volume for each oxide, which the added thickness mostly repeats.", "note": "This is one small glass. Its step scatters from glass to glass by 0.6 to 1.2 V, depending on the layer, so only the mean of many is a prediction. A state's shares are as the DFT code divides it among the atoms, and another division would give other shares.", "zero_of_the_shifts": "The blank only adds HfO₂ to HfO₂, which should shift nothing, yet its vacuum step lies 0.26 ± 0.05 V from that of the stack with no layer, for an unknown cause. So the zero of these shifts is unsure by about that much, and those from the blank were mostly more negative than the measured ones.", "threshold_shift_of_all_cells_V": {"mean": -0.368, "standard_error": 0.099, "cells": 125, "mean_from_the_stack_with_no_layer": -0.098}, "r2SCAN": {"vacuum_step_hafnia_less_silica_eV": -0.272, "slab_gap_eV": 3.414, "highest_filled_state_shares": {"Si": 0.0, "O": 0.95, "Hf": 0.05, "P": 0.0, "Nb": 0.0}, "lowest_empty_state_shares": {"Si": 0.0, "O": 0.31, "Hf": 0.03, "P": 0.01, "Nb": 0.65}, "threshold_shift_V": -2.13, "largest_force_left_eV_per_angstrom": 0.058, "dopants": {"Nb": {"effective_coordination_number": 4.84, "oxygen_bond_angstrom": 1.942, "share_of_its_oxygens_on_Si": 0.1, "share_of_its_oxygens_on_Hf": 0.6}, "P": {"effective_coordination_number": 3.86, "oxygen_bond_angstrom": 1.533, "share_of_its_oxygens_on_Si": 0.36, "share_of_its_oxygens_on_Hf": 0.14}}, "Si_O_Si_bridges": 44, "oxygens_on_one_Si": 8, "O_O_bonds": 0}, "structure_from_the_learned_potentials": {"cell_angstrom": [10.5, 10.5, 30.0], "elements": "Si O O O O O Si Si Si O O Si O O O O Si O Si O O Si Si O O O Si O O Si O O Si Si O Si O Si O O Si Si Si O O O O O Si O O O O O O O O O Si O O O Si O Si O Si O O O Si O Hf Hf Hf O O O O O O O O O O O O Hf Hf Hf O O Hf Hf Hf O Hf Hf O Hf Hf O O O O O Hf O O O Hf Hf O Hf O O O Hf O Hf O O O O O O O O Hf O O O O O O Hf Hf Hf O Hf O O O O O O O O P O Nb O P O O O O Nb O O O Nb O Nb O O O O P O O P", "tags": "1110001011101001010110000001010001111000110010010101001010110110100101012222112221122111111211222121212111221111211122122111122222122121222111221111111111111111111111111111", "positions_angstrom": [[9.274, 4.615, 11.125], [0.383, 4.408, 11.448], [1.993, 9.621, 10.811], [1.648, 9.165, 5.597], [3.771, 7.743, 5.219], [7.476, 1.032, 5.86], [4.667, 4.598, 12.49], [8.667, 5.42, 8.273], [7.349, 6.125, 13.154], [4.217, 9.271, 12.116], [5.784, 5.802, 12.678], [5.131, 8.196, 6.006], [0.78, 0.707, 12.525], [7.151, 5.95, 8.153], [3.136, 3.356, 7.162], [7.772, 7.687, 12.796], [9.757, 3.975, 6.25], [8.489, 5.263, 12.366], [4.71, 3.02, 7.134], [5.619, 3.454, 11.741], [1.968, 4.269, 9.377], [0.182, 9.459, 6.213], [2.316, 7.725, 5.915], [6.136, 0.165, 7.882], [9.752, 8.157, 5.875], [8.655, 4.036, 7.439], [6.038, 0.501, 6.322], [3.476, 0.966, 12.977], [9.465, 2.635, 5.445], [1.954, 4.082, 10.991], [4.958, 1.707, 6.196], [1.26, 6.576, 5.496], [10.224, 6.617, 6.06], [3.573, 9.4, 10.554], [1.79, 2.739, 13.977], [6.968, 2.652, 11.282], [8.918, 7.546, 16.668], [5.891, 5.716, 7.164], [1.317, 1.88, 8.464], [0.708, 3.971, 6.968], [5.5, 1.119, 9.119], [2.597, 3.92, 14.757], [0.189, 0.71, 8.622], [9.818, 6.382, 7.632], [1.661, 10.344, 14.811], [0.458, 9.828, 7.789], [9.933, 0.17, 5.497], [8.308, 3.346, 10.709], [9.016, 1.282, 6.213], [2.224, 2.536, 11.407], [6.062, 6.858, 5.99], [10.318, 0.354, 10.136], [9.345, 1.273, 7.834], [4.539, 5.926, 8.056], [3.723, 7.942, 9.85], [2.402, 7.455, 7.525], [9.146, 5.506, 9.804], [9.585, 5.311, 5.322], [2.002, 1.706, 12.793], [4.023, 4.148, 13.937], [4.741, 8.423, 7.577], [7.634, 2.031, 12.664], [0.544, 10.109, 11.371], [5.104, 2.772, 8.678], [8.943, 8.753, 13.109], [5.697, 9.625, 5.499], [1.774, 3.389, 8.033], [3.286, 4.889, 11.588], [5.662, 4.224, 6.564], [7.549, 5.822, 14.695], [3.788, 7.325, 8.332], [4.307, 0.164, 9.799], [4.357, 4.491, 24.341], [7.857, 9.744, 24.359], [6.107, 1.827, 23.245], [7.857, 0.712, 22.967], [2.658, 7.318, 21.115], [1.609, 5.215, 14.927], [6.109, 8.45, 24.729], [4.358, 3.238, 22.756], [7.861, 8.493, 22.774], [7.876, 7.325, 19.24], [6.029, 0.698, 17.242], [6.105, 5.639, 24.774], [6.104, 0.393, 24.78], [2.671, 9.843, 20.765], [6.146, 2.085, 21.069], [7.967, 5.445, 16.583], [4.373, 8.668, 20.658], [6.102, 6.037, 19.279], [6.087, 7.346, 21.097], [4.357, 0.711, 22.959], [9.557, 6.136, 19.382], [0.962, 3.439, 20.637], [4.357, 9.746, 24.356], [0.857, 0.712, 22.96], [0.857, 4.493, 24.347], [7.857, 3.47, 20.503], [4.359, 8.491, 22.773], [6.022, 0.8, 19.405], [7.856, 4.491, 24.345], [9.73, 4.593, 20.664], [2.607, 0.396, 24.777], [7.881, 10.239, 19.197], [6.015, 9.863, 20.849], [10.038, 5.342, 17.291], [2.609, 7.081, 23.254], [9.604, 3.199, 24.72], [7.876, 3.375, 16.354], [7.033, 1.231, 14.924], [4.363, 3.42, 20.638], [0.852, 8.647, 20.672], [9.61, 8.452, 24.73], [7.836, 8.753, 20.668], [2.628, 4.694, 20.995], [9.619, 9.793, 20.992], [7.858, 5.967, 22.961], [9.606, 1.83, 23.248], [0.78, 9.982, 19.158], [9.609, 7.082, 23.255], [2.609, 5.64, 24.774], [0.898, 2.0, 19.266], [9.486, 2.077, 21.013], [9.597, 7.313, 21.118], [2.612, 2.107, 21.116], [2.608, 3.2, 24.712], [0.852, 3.239, 22.763], [9.608, 0.395, 24.781], [2.607, 1.828, 23.243], [7.857, 3.24, 22.759], [9.527, 1.417, 17.497], [9.607, 5.64, 24.775], [0.859, 5.964, 22.96], [0.916, 7.08, 19.337], [0.858, 8.49, 22.773], [9.71, 0.705, 19.473], [0.857, 9.746, 24.355], [6.108, 7.082, 23.253], [6.106, 3.198, 24.714], [2.515, 0.767, 19.294], [6.162, 4.578, 20.758], [7.952, 4.852, 18.928], [4.358, 5.964, 22.956], [2.607, 8.452, 24.727], [2.205, 0.49, 17.221], [1.453, 4.53, 18.875], [5.823, 8.388, 16.778], [4.313, 7.263, 19.209], [7.209, 0.841, 13.52], [10.062, 8.942, 11.944], [4.741, 9.67, 16.829], [2.943, 8.849, 16.447], [4.454, 10.322, 13.236], [4.274, 1.951, 19.224], [4.603, 9.87, 14.634], [8.549, 10.02, 16.148], [9.693, 8.493, 14.51], [2.75, 6.036, 19.518], [0.414, 9.099, 16.625], [4.279, 4.829, 19.146], [6.264, 5.842, 17.312], [1.425, 5.02, 16.912], [2.64, 3.546, 16.347], [7.85, 1.622, 16.885], [8.19, 10.217, 13.221], [5.856, 0.426, 12.807], [2.533, 6.307, 17.462], [6.574, 1.433, 10.291], [9.436, 8.816, 16.054], [4.382, 9.911, 18.782], [7.463, 2.236, 18.843], [1.792, 9.89, 16.206]]}, "structure_after_r2SCAN": {"cell_angstrom": [10.5, 10.5, 30.0], "elements": "Si O O O O O Si Si Si O O Si O O O O Si O Si O O Si Si O O O Si O O Si O O Si Si O Si O Si O O Si Si Si O O O O O Si O O O O O O O O O Si O O O Si O Si O Si O O O Si O Hf Hf Hf O O O O O O O O O O O O Hf Hf Hf O O Hf Hf Hf O Hf Hf O Hf Hf O O O O O Hf O O O Hf Hf O Hf O O O Hf O Hf O O O O O O O O Hf O O O O O O Hf Hf Hf O Hf O O O O O O O O P O Nb O P O O O O Nb O O O Nb O Nb O O O O P O O P", "tags": "1110001011101001010110000001010001111000110010010101001010110110100101012222112221122111111211222121212111221111211122122111122222122121222111221111111111111111111111111111", "positions_angstrom": [[9.331, 4.524, 11.098], [0.434, 4.321, 11.425], [2.003, 9.586, 10.716], [1.648, 9.165, 5.597], [3.771, 7.743, 5.219], [7.476, 1.032, 5.86], [4.741, 4.491, 12.47], [8.667, 5.42, 8.273], [7.403, 5.984, 13.155], [4.216, 9.196, 12.079], [5.838, 5.707, 12.655], [5.131, 8.196, 6.006], [0.845, 0.582, 12.508], [7.151, 5.95, 8.153], [3.136, 3.356, 7.162], [7.829, 7.549, 12.811], [9.757, 3.975, 6.25], [8.535, 5.15, 12.33], [4.71, 3.02, 7.134], [5.704, 3.367, 11.708], [1.997, 4.253, 9.373], [0.182, 9.459, 6.213], [2.316, 7.725, 5.915], [6.136, 0.165, 7.882], [9.752, 8.157, 5.875], [8.655, 4.036, 7.439], [6.038, 0.501, 6.322], [3.554, 0.901, 12.942], [9.465, 2.635, 5.445], [2.005, 3.991, 10.982], [4.958, 1.707, 6.196], [1.26, 6.576, 5.496], [10.224, 6.617, 6.06], [3.588, 9.373, 10.534], [1.831, 2.658, 13.882], [7.049, 2.566, 11.26], [9.064, 7.288, 16.469], [5.891, 5.716, 7.164], [1.317, 1.88, 8.464], [0.708, 3.971, 6.968], [5.504, 1.111, 9.119], [2.699, 3.756, 14.719], [0.189, 0.71, 8.622], [9.818, 6.382, 7.632], [1.803, 10.202, 14.773], [0.458, 9.828, 7.789], [9.933, 0.17, 5.497], [8.388, 3.246, 10.67], [9.016, 1.282, 6.213], [2.254, 2.423, 11.33], [6.062, 6.858, 5.99], [10.323, 0.348, 10.131], [9.345, 1.273, 7.834], [4.539, 5.926, 8.056], [3.749, 7.91, 9.845], [2.402, 7.455, 7.525], [9.177, 5.444, 9.792], [9.585, 5.311, 5.322], [2.063, 1.6, 12.733], [4.118, 3.992, 13.897], [4.741, 8.423, 7.577], [7.705, 1.91, 12.625], [0.561, 10.036, 11.321], [5.104, 2.772, 8.678], [9.01, 8.624, 13.028], [5.697, 9.625, 5.499], [1.774, 3.389, 8.033], [3.346, 4.773, 11.58], [5.662, 4.224, 6.564], [7.61, 5.567, 14.666], [3.788, 7.325, 8.332], [4.318, 0.148, 9.79], [4.557, 3.986, 24.321], [8.057, 9.239, 24.34], [6.306, 1.322, 23.225], [8.057, 0.207, 22.947], [2.871, 6.818, 21.097], [1.72, 5.036, 14.967], [6.308, 7.944, 24.709], [4.558, 2.733, 22.737], [8.06, 7.988, 22.754], [8.104, 6.88, 19.176], [6.212, 0.28, 17.196], [6.304, 5.134, 24.754], [6.303, -0.112, 24.761], [2.877, 9.35, 20.763], [6.343, 1.581, 21.042], [8.135, 5.142, 16.525], [4.575, 8.192, 20.647], [6.304, 5.549, 19.307], [6.311, 6.854, 21.064], [4.557, 0.206, 22.939], [9.737, 5.644, 19.41], [1.154, 2.958, 20.625], [4.556, 9.241, 24.336], [1.056, 0.207, 22.94], [1.056, 3.988, 24.327], [8.043, 2.976, 20.515], [4.559, 7.986, 22.753], [6.216, 0.32, 19.36], [8.055, 3.986, 24.325], [9.937, 4.088, 20.675], [2.806, -0.11, 24.757], [8.077, 9.78, 19.183], [6.204, 9.375, 20.806], [10.172, 5.077, 17.306], [2.808, 6.576, 23.234], [9.803, 2.694, 24.7], [8.114, 3.056, 16.342], [7.112, 1.037, 14.876], [4.566, 2.928, 20.625], [1.049, 8.167, 20.66], [9.81, 7.947, 24.71], [8.038, 8.275, 20.642], [2.811, 4.198, 20.968], [9.824, 9.304, 20.96], [8.057, 5.462, 22.941], [9.806, 1.325, 23.229], [0.999, 9.491, 19.134], [9.808, 6.578, 23.235], [2.808, 5.135, 24.754], [1.089, 1.517, 19.271], [9.658, 1.572, 20.984], [9.775, 6.832, 21.11], [2.813, 1.611, 21.091], [2.808, 2.695, 24.692], [1.052, 2.734, 22.743], [9.808, -0.11, 24.761], [2.807, 1.324, 23.223], [8.056, 2.735, 22.74], [9.676, 1.029, 17.507], [9.806, 5.135, 24.755], [1.058, 5.459, 22.941], [1.11, 6.584, 19.367], [1.057, 7.985, 22.753], [9.92, 0.22, 19.444], [1.056, 9.241, 24.336], [6.307, 6.577, 23.233], [6.305, 2.692, 24.694], [2.718, 0.295, 19.308], [6.341, 4.081, 20.781], [8.125, 4.388, 18.988], [4.558, 5.46, 22.936], [2.807, 7.947, 24.707], [2.363, 0.174, 17.214], [1.629, 4.064, 18.818], [5.881, 8.003, 16.565], [4.519, 6.792, 19.202], [7.276, 0.7, 13.462], [10.091, 8.831, 11.823], [4.858, 9.319, 16.754], [3.035, 8.56, 16.306], [4.513, 10.235, 13.2], [4.469, 1.481, 19.203], [4.681, 9.751, 14.579], [8.646, 9.767, 16.026], [9.864, 8.363, 14.365], [2.963, 5.572, 19.518], [0.523, 8.892, 16.52], [4.484, 4.354, 19.14], [6.464, 5.456, 17.325], [1.57, 4.72, 16.939], [2.771, 3.276, 16.269], [8.016, 1.286, 16.869], [8.257, 10.086, 13.117], [5.919, 0.304, 12.737], [2.737, 5.953, 17.498], [6.623, 1.379, 10.246], [9.568, 8.584, 15.921], [4.549, 9.442, 18.728], [7.596, 1.807, 18.807], [1.927, 9.656, 16.136]]}, "run_times": ["melt and quench of 2 cells with the learned potential PET-MAD, 64 runs (172 atoms): 2,159 to 6,848 s each on 4 vCPUs (AMD EPYC, Intel Xeon).", "r²SCAN relaxation, 127 runs (172 atoms): 137 to 785 s each on 16 vCPUs (AMD EPYC, Intel Xeon).", "HSE06 single point, 4 runs (172 atoms): 536 to 922 s each on 16 vCPUs (AMD EPYC, Intel Xeon)."]}